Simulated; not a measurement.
{"formula": "HoAl3C3", "space_group": "P6_3/mmc", "property": "Bader charges", "method": {"name": "r²SCAN, with Bader's analysis of the density", "program": "our DFT code", "known_error": "In our tests on ten compounds of lanthanides with 4f in the core, our DFT code's charge on the lanthanide was 0.03 to 0.08 e higher than VASP's, and no other element's differed by more."}, "notes": ["Sites are numbered by element in the order of the structure's list, and are given only where an element's atoms differ by 0.05 e or more.", "A Bader charge is not an oxidation state: in a salt it's usually smaller, and in an alloy it also counts how the atoms share the space.", "Our own script averages the atoms' charges, and gives any maximum of the density on a bond between two like atoms of a non-metal or metalloid to those atoms.", "The remaining notes are on the crystal's structure and ground state.", "Ho is calculated as trivalent, with its 4f electrons held in the core, so their moment and levels are left out. Its PAW file is pslibrary's, regenerated with an added f projector that was set by agreement with VASP."], "caution": "The crystal's structure or ground state is in some doubt; see the notes after the results.", "structure": {"cell": {"a": 3.412, "c": 17.218}, "sites": [["Ho", "2a", 0, 0, 0], ["Al", "2c", "1/3", "2/3", 0.25], ["Al", "4f", "1/3", "2/3", 0.6337], ["C", "2d", "1/3", "2/3", 0.75], ["C", "4f", "1/3", "2/3", 0.0926]], "relaxed_in": "r²SCAN", "starting_structure": "a calculated one from the Materials Project"}, "values": {"mean_charges_e": {"Ho": 1.76, "Al": 2.34, "C": -2.93}, "charges_of_unlike_sites_e": {"C1": -3.23, "C2": -2.78}, "mean_basin_volumes_Å3": {"Ho": 13.6, "Al": 4.5, "C": 19.9}}, "ground_state": {"method": "r²SCAN", "program": "our DFT code", "energy_above_hull_meV_per_atom": 0, "magnetic_order_without_4f_moments": "none"}, "notes_on_the_results": {"notes": ["The remaining notes are on the crystal's structure and ground state.", "In r²SCAN, a gap as narrow as this crystal's is often half the real one, or less."]}, "run_times": {"this_property": ["Our DFT code, r²SCAN single point with Bader charges (14 atoms, 363 k-points): 21 s on 4 vCPUs (AMD EPYC)."]}}